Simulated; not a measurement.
{"formula": "InPS4", "space_group": "P-1", "property": "band gap under pressure", "method": {"name": "r²SCAN+rVV10, from cells of slightly less and more volume with the shape and atoms relaxed, at 0 K", "program": "dft", "known_error": "In our tests of r²SCAN on nine mostly stiff crystals without moments, the gap's dE/d ln V was on average 1.0 eV from the measured one and its dE/dP 7 meV per GPa, though a soft crystal's error per GPa can be many times that."}, "notes": ["Its molecules, chains or layers are only weakly bound to one another, so the modulus, and any slope per GPa, is rough.", "The remaining notes are on the crystal's structure and ground state.", "The gap in r²SCAN+rVV10 is typically 20 to 30% too narrow, by our tests."], "caution": "Some of these results are doubtful; see the notes after them.", "values": {"gap_slope_with_pressure_meV_per_GPa": -99.1, "gap_slope_with_log_volume_eV": 1.68, "least_direct_gap_slope_with_log_volume_eV": 0.73, "hydrostatic_bulk_modulus_GPa": 17.0}, "structure": {"cell": {"a": 6.25, "b": 6.579, "c": 6.873, "alpha": 89.97, "beta": 99.62, "gamma": 91}, "sites": [["In", "2i", 0.2243, 0.37, 0.3624], ["P", "2i", 0.2928, 0.7152, 0.7187], ["S", "2i", 0.0856, 0.7483, 0.9129], ["S", "2i", 0.1003, 0.7445, 0.4395], ["S", "2i", 0.4278, 0.4251, 0.7338], ["S", "2i", 0.4522, 0.0875, 0.2426]], "relaxed_in": "r²SCAN+rVV10", "starting_structure": "a calculated one from the Alexandria database"}, "ground_state": {"method": "r²SCAN+rVV10", "program": "dft", "energy_above_hull_meV_per_atom": 32, "band_gap_eV": 2.18, "magnetic_order": "none"}, "notes_on_the_results": {"notes": ["With 2% less and more volume (steps of 0.02 in ln V), and the shape and atoms relaxed, the pressure changes by +0.37 and −0.31 GPa, which is a bulk modulus of 17.0 GPa. Each 1% of volume changes a by 0.03%, b by 0.51% and c by 0.45%, and the angles too.", "The r²SCAN+rVV10 gap changes by −35 meV when squeezed and by +32 meV when stretched, so dE/d ln V is 1.68 eV and dE/dP is −99.1 meV per GPa.", "The least direct gap changes by −15 meV when squeezed and by +14 meV when stretched, so its dE/d ln V is 0.73 eV and its dE/dP is −42.8 meV per GPa.", "A slope of under 1 eV in the volume is within the method's error, so even its sign is unsure.", "The remaining notes are on the crystal's structure and ground state.", "Another structure of this formula, a measured one (COD 2106498) in space group I-4, lies 31 meV per atom below the crystal."]}, "run_times": {"this_property": ["r²SCAN+rVV10 relaxation in a fixed cell, 11 runs (12 atoms, 144 k-points): from 10 s (1 step) to 32 s (6 steps) on 16 vCPUs, summing to 4.4 min.", "r²SCAN+rVV10 single point with band energies, 3 runs (12 atoms, 36 k-points, bands at 87 k-points): 6 to 11 s each on 16 vCPUs (Intel Xeon), summing to 25 s.", "Together these used 77 vCPU-minutes."]}}